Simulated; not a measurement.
{"formula": "Pb2(PO4)I", "space_group": "P2_1/c", "property": "spin–orbit splittings at the band edges", "method": {"name": "r²SCAN with spin–orbit coupling", "program": "dft", "known_error": "In our tests on 11 semiconductors with no atom heavier than tellurium, r²SCAN's split-off energies were typically 5% under the measured ones (in Carrier and Wei, arXiv:cond-mat/0403409), while its gaps are usually too narrow, and its spin splittings have had only one test against measurement (Sakano et al., arXiv:1205.3005)."}, "notes": ["The bands, and so the gap, were made self-consistent with spin–orbit coupling, with no atom moved.", "The crystal has an inversion, which with time reversal keeps every level twofold, so no band's spins are split.", "Coordinates of k are in the reciprocal axes of the conventional cell.", "The remaining notes are on the crystal's structure and ground state.", "The gap in r²SCAN is typically 20 to 30% too narrow, by our tests.", "With spin–orbit coupling a gap in r²SCAN is usually too narrow, so it needn't be nearer the real one than the gap without."], "caution": "The crystal's structure or ground state is in some doubt; see the notes after the results.", "values": {"r²SCAN_gap_without_the_coupling_eV": 3.28, "r²SCAN_gap_with_the_coupling_eV": 2.73, "valence_top_at": "near k = (0.33, 0, −0.42)", "conduction_bottom_at": "Γ", "valence_spin_splitting_meV": 0, "valence_spin_splitting_coefficient_α_eV_Å": 0, "conduction_spin_splitting_meV": 0, "conduction_spin_splitting_coefficient_α_eV_Å": 0}, "structure": {"cell": {"a": 9.169, "b": 8.771, "c": 8.648, "beta": 111.19}, "sites": [["Pb", "4e", 0.1522, 0.2029, 0.0441], ["Pb", "4e", 0.2694, 0.6752, 0.975], ["P", "4e", 0.0401, 0.5496, 0.2307], ["O", "4e", 0.0825, 0.5969, 0.4144], ["O", "4e", 0.0926, 0.1153, 0.7268], ["O", "4e", 0.1137, 0.6664, 0.1463], ["O", "4e", 0.1402, 0.0618, 0.3594], ["I", "4e", 0.4991, 0.0621, 0.7513]], "relaxed_in": "r²SCAN", "starting_structure": "a calculated one from the Materials Project"}, "ground_state": {"method": "r²SCAN", "program": "dft", "energy_above_hull_meV_per_atom": 0, "magnetic_order": "none"}, "notes_on_the_results": {"notes": ["Without the coupling, neither edge is a threefold level that lies clear of the other bands, so no split-off energy is given.", "The remaining notes are on the crystal's structure and ground state.", "The ground state's band edges weren't searched for again with spin–orbit coupling, so its gap with that may be too wide."]}, "run_times": {"this_property": ["r²SCAN+SOC single point with band energies (32 atoms, 16 k-points, with a search for the band edges over many further k-points): 36 s on 16 vCPUs (AMD EPYC)."]}}